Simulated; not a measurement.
{"series": "Ions by the loss of NHMe from Mg(NHMe)X, in the gas", "what_changes": "the ligand X", "about": "These values are gathered from the members' own records, and the series may have further members that aren't given here. A pair of members is compared in the methods that have both. The methods disagree on it if two put it in opposite orders, each by more than any stated margin, and it's otherwise too close to tell if one is within that margin. Signs are counted likewise. A percentage is null where the mean size is within the margin. Agreement between methods doesn't show that they're right.", "quantities": [{"quantity": "the threshold at 0 K of dissociative attachment, with the electron on what is lost, in eV", "methods_and_checks": ["A threshold is the least energy that an electron has to bring for the parts at rest, with no barrier or resonance calculated, and a negative one means that the step gives out energy. Single points in PySCF, in a triple-zeta basis with diffuse functions (quadruple zeta for CCSD(T)), on ωB97X-D3(BJ) structures, with a shared spin–orbit shift and, unless the value is vertical, zero-point energy. A member may never have been made. Each ion has the lowest form that any start reached. Other isomers weren't searched for, and may lie lower. Thresholds of attachment aren't checked against measurements."], "members": [{"member": "e⁻ + MgCp(NHMe) → MgCp + NHMe⁻ (X = Cp)", "ωB97M-V": 2.84, "PBE0-D3(BJ)": 2.67, "r²SCAN-D4": 2.63, "B2GP-PLYP-D3(BJ)": 2.78, "CCSD(T)": 2.78}, {"member": "e⁻ + MgH(NHMe) → MgH + NHMe⁻ (X = H)", "ωB97M-V": 2.86, "PBE0-D3(BJ)": 2.7, "r²SCAN-D4": 2.66, "B2GP-PLYP-D3(BJ)": 2.83, "CCSD(T)": 2.84}, {"member": "e⁻ + MgCl(NHMe) → MgCl + NHMe⁻ (X = Cl)", "ωB97M-V": 2.79, "PBE0-D3(BJ)": 2.63, "r²SCAN-D4": 2.59, "B2GP-PLYP-D3(BJ)": 2.73, "CCSD(T)": 2.77}, {"member": "e⁻ + Mg(NHMe)2 → Mg(NHMe) + NHMe⁻ (X = NHMe, methylamido)", "ωB97M-V": 2.84, "PBE0-D3(BJ)": 2.67, "r²SCAN-D4": 2.62, "B2GP-PLYP-D3(BJ)": 2.77, "CCSD(T)": 2.8}, {"member": "e⁻ + Mg(NHMe)(NEtMe) → Mg(NEtMe) + NHMe⁻ (X = NEtMe, ethylmethylamido)", "ωB97M-V": 2.87, "PBE0-D3(BJ)": 2.7, "r²SCAN-D4": 2.65, "B2GP-PLYP-D3(BJ)": 2.8, "CCSD(T)": 2.83}], "agreement": {"margin": 0.05, "all methods": {"on_each_member's_sign": {"agree": 5, "disagree": 0}, "on_each_pair's_order": {"agree": 2, "disagree": 0, "too_close_to_tell": 8}}, "PBE0-D3(BJ) against ωB97M-V": {"on_each_member's_sign": {"agree": 5, "disagree": 0}, "on_each_pair's_order": {"agree": 2, "disagree": 0, "too_close_to_tell": 8}, "mean_difference": -0.166, "mean_absolute_difference_as_percent_of_the_mean_size": 5.8, "mean_absolute_difference_in_changes_between_members_as_percent_of_their_mean_size": null}, "r²SCAN-D4 against ωB97M-V": {"on_each_member's_sign": {"agree": 5, "disagree": 0}, "on_each_pair's_order": {"agree": 2, "disagree": 0, "too_close_to_tell": 8}, "mean_difference": -0.21, "mean_absolute_difference_as_percent_of_the_mean_size": 7.4, "mean_absolute_difference_in_changes_between_members_as_percent_of_their_mean_size": null}, "B2GP-PLYP-D3(BJ) against ωB97M-V": {"on_each_member's_sign": {"agree": 5, "disagree": 0}, "on_each_pair's_order": {"agree": 2, "disagree": 0, "too_close_to_tell": 8}, "mean_difference": -0.058, "mean_absolute_difference_as_percent_of_the_mean_size": 2.0, "mean_absolute_difference_in_changes_between_members_as_percent_of_their_mean_size": null}, "CCSD(T) against ωB97M-V": {"on_each_member's_sign": {"agree": 5, "disagree": 0}, "on_each_pair's_order": {"agree": 2, "disagree": 0, "too_close_to_tell": 8}, "mean_difference": -0.036, "mean_absolute_difference_as_percent_of_the_mean_size": 1.3, "mean_absolute_difference_in_changes_between_members_as_percent_of_their_mean_size": null}}}, {"quantity": "the threshold at 0 K of dissociative ionisation, in eV", "methods_and_checks": ["A threshold is the least energy that an electron has to bring for the parts at rest, with no barrier or resonance calculated, and a negative one means that the step gives out energy. Single points in PySCF, in a triple-zeta basis with diffuse functions (quadruple zeta for CCSD(T)), on ωB97X-D3(BJ) structures, with a shared spin–orbit shift and, unless the value is vertical, zero-point energy. A member may never have been made. Each ion has the lowest form that any start reached. Other isomers weren't searched for, and may lie lower. The check that follows covers only the members that are marked as within it. On 16 measured thresholds of dissociative ionisation (of halomethanes, three hydrides and three carbonyls), ωB97M-V is off by a mean of 0.25 eV (2.1%), which passes the limit of 3% that was set beforehand, as do its trends."], "members": [{"member": "e⁻ + MgCp(NHMe) → MgCp⁺ + NHMe + 2 e⁻ (X = Cp)", "ωB97M-V": 9.66, "PBE0-D3(BJ)": 9.56, "r²SCAN-D4": 9.5, "B2GP-PLYP-D3(BJ)": 9.71, "CCSD(T)": 9.79}, {"member": "e⁻ + MgH(NHMe) → MgH⁺ + NHMe + 2 e⁻ (X = H)", "ωB97M-V": 10.1, "PBE0-D3(BJ)": 10.05, "r²SCAN-D4": 10.01, "B2GP-PLYP-D3(BJ)": 10.16, "CCSD(T)": 10.2}, {"member": "e⁻ + MgCl(NHMe) → MgCl⁺ + NHMe + 2 e⁻ (X = Cl)", "ωB97M-V": 10.8, "PBE0-D3(BJ)": 10.73, "r²SCAN-D4": 10.63, "B2GP-PLYP-D3(BJ)": 10.85, "CCSD(T)": 10.91}, {"member": "e⁻ + Mg(NHMe)2 → Mg(NHMe)⁺ + NHMe + 2 e⁻ (X = NHMe, methylamido)", "ωB97M-V": 10.14, "PBE0-D3(BJ)": 10.05, "r²SCAN-D4": 9.98, "B2GP-PLYP-D3(BJ)": 10.15, "CCSD(T)": 10.24}, {"member": "e⁻ + Mg(NHMe)(NEtMe) → Mg(NEtMe)⁺ (rearranged) + NHMe + 2 e⁻ (X = NEtMe, ethylmethylamido)", "note": "Mg(NEtMe)⁺ has 1 new Mg–C contact at a bonding distance (2.33 Å). So this value isn't comparable with an intact ion's.", "ωB97M-V": 9.78, "PBE0-D3(BJ)": 9.66, "r²SCAN-D4": 9.57, "B2GP-PLYP-D3(BJ)": 9.8, "CCSD(T)": 9.86}], "agreement": {"margin": 0.05, "all methods": {"on_each_member's_sign": {"agree": 5, "disagree": 0}, "on_each_pair's_order": {"agree": 9, "disagree": 0, "too_close_to_tell": 1}}, "PBE0-D3(BJ) against ωB97M-V": {"on_each_member's_sign": {"agree": 5, "disagree": 0}, "on_each_pair's_order": {"agree": 9, "disagree": 0, "too_close_to_tell": 1}, "mean_difference": -0.086, "mean_absolute_difference_as_percent_of_the_mean_size": 0.9, "mean_absolute_difference_in_changes_between_members_as_percent_of_their_mean_size": 6.4}, "r²SCAN-D4 against ωB97M-V": {"on_each_member's_sign": {"agree": 5, "disagree": 0}, "on_each_pair's_order": {"agree": 9, "disagree": 0, "too_close_to_tell": 1}, "mean_difference": -0.158, "mean_absolute_difference_as_percent_of_the_mean_size": 1.6, "mean_absolute_difference_in_changes_between_members_as_percent_of_their_mean_size": 9.5}, "B2GP-PLYP-D3(BJ) against ωB97M-V": {"on_each_member's_sign": {"agree": 5, "disagree": 0}, "on_each_pair's_order": {"agree": 9, "disagree": 0, "too_close_to_tell": 1}, "mean_difference": 0.038, "mean_absolute_difference_as_percent_of_the_mean_size": 0.4, "mean_absolute_difference_in_changes_between_members_as_percent_of_their_mean_size": 4.9}, "CCSD(T) against ωB97M-V": {"on_each_member's_sign": {"agree": 5, "disagree": 0}, "on_each_pair's_order": {"agree": 9, "disagree": 0, "too_close_to_tell": 1}, "mean_difference": 0.104, "mean_absolute_difference_as_percent_of_the_mean_size": 1.0, "mean_absolute_difference_in_changes_between_members_as_percent_of_their_mean_size": 4.2}}}, {"quantity": "the threshold at 0 K of dissociative attachment, with the electron on what remains, in eV", "methods_and_checks": ["A threshold is the least energy that an electron has to bring for the parts at rest, with no barrier or resonance calculated, and a negative one means that the step gives out energy. Single points in PySCF, in a triple-zeta basis with diffuse functions (quadruple zeta for CCSD(T)), on ωB97X-D3(BJ) structures, with a shared spin–orbit shift and, unless the value is vertical, zero-point energy. A member may never have been made. Each ion has the lowest form that any start reached. Other isomers weren't searched for, and may lie lower. Thresholds of attachment aren't checked against measurements."], "members": [{"member": "e⁻ + MgCp(NHMe) → MgCp⁻ + NHMe (X = Cp)", "ωB97M-V": 2.18, "PBE0-D3(BJ)": 2.04, "r²SCAN-D4": 2.14, "B2GP-PLYP-D3(BJ)": 2.2, "CCSD(T)": 2.27}, {"member": "e⁻ + MgH(NHMe) → MgH⁻ + NHMe (X = H)", "ωB97M-V": 2.41, "PBE0-D3(BJ)": 2.19, "r²SCAN-D4": 2.2, "B2GP-PLYP-D3(BJ)": 2.49, "CCSD(T)": 2.41}, {"member": "e⁻ + MgCl(NHMe) → MgCl⁻ + NHMe (X = Cl)", "ωB97M-V": 1.55, "PBE0-D3(BJ)": 1.4, "r²SCAN-D4": 1.46, "B2GP-PLYP-D3(BJ)": 1.61, "CCSD(T)": 1.62}, {"member": "e⁻ + Mg(NHMe)2 → Mg(NHMe)⁻ + NHMe (X = NHMe, methylamido)", "ωB97M-V": 2.11, "PBE0-D3(BJ)": 1.91, "r²SCAN-D4": 1.91, "B2GP-PLYP-D3(BJ)": 2.15, "CCSD(T)": 2.12}, {"member": "e⁻ + Mg(NHMe)(NEtMe) → Mg(NEtMe)⁻ + NHMe (X = NEtMe, ethylmethylamido)", "ωB97M-V": 2.09, "PBE0-D3(BJ)": 1.89, "r²SCAN-D4": 1.9, "B2GP-PLYP-D3(BJ)": 2.13, "CCSD(T)": 2.09}], "agreement": {"margin": 0.05, "all methods": {"on_each_member's_sign": {"agree": 5, "disagree": 0}, "on_each_pair's_order": {"agree": 8, "disagree": 0, "too_close_to_tell": 2}}, "PBE0-D3(BJ) against ωB97M-V": {"on_each_member's_sign": {"agree": 5, "disagree": 0}, "on_each_pair's_order": {"agree": 9, "disagree": 0, "too_close_to_tell": 1}, "mean_difference": -0.182, "mean_absolute_difference_as_percent_of_the_mean_size": 8.8, "mean_absolute_difference_in_changes_between_members_as_percent_of_their_mean_size": 11.6}, "r²SCAN-D4 against ωB97M-V": {"on_each_member's_sign": {"agree": 5, "disagree": 0}, "on_each_pair's_order": {"agree": 9, "disagree": 0, "too_close_to_tell": 1}, "mean_difference": -0.146, "mean_absolute_difference_as_percent_of_the_mean_size": 7.1, "mean_absolute_difference_in_changes_between_members_as_percent_of_their_mean_size": 24.9}, "B2GP-PLYP-D3(BJ) against ωB97M-V": {"on_each_member's_sign": {"agree": 5, "disagree": 0}, "on_each_pair's_order": {"agree": 8, "disagree": 0, "too_close_to_tell": 2}, "mean_difference": 0.048, "mean_absolute_difference_as_percent_of_the_mean_size": 2.3, "mean_absolute_difference_in_changes_between_members_as_percent_of_their_mean_size": 7.7}, "CCSD(T) against ωB97M-V": {"on_each_member's_sign": {"agree": 5, "disagree": 0}, "on_each_pair's_order": {"agree": 9, "disagree": 0, "too_close_to_tell": 1}, "mean_difference": 0.034, "mean_absolute_difference_as_percent_of_the_mean_size": 1.6, "mean_absolute_difference_in_changes_between_members_as_percent_of_their_mean_size": 13.8}}}]}